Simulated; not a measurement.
{"formula": "Fe5SiB2", "space_group": "I4/mcm", "property": "magnetic ground state among collinear orders", "method": {"name": "r²SCAN", "program": "dft", "known_error": "On metals of V to Ni other than oxides and halides in our tests, it told rightly whether a magnet has a net moment or is an antiferromagnet in 82 of 96, made strong magnets' net moments 14% too large on average, and gave moments to 13 of 22 that have no magnetic order."}, "notes": ["The moments are spins alone, and a site's is that within a sphere whose radius is about 0.4 of its atom's shortest bond.", "A label such as Fe1 counts that element's sites, in the structure's order.", "Moments that are too large can reverse the polarisation's sign, as they do in iron.", "In our tests r²SCAN made most magnetic metals' net moments too large, a few by over half. A weak moment can be several times too large, and even a large one may not be real."], "caution": "Some of these results are doubtful; see the notes after them.", "values": {"magnetic_order": "ferromagnetic", "kind_of_order_is_decided_in_this_method": true, "net_moment_μB_per_formula_unit": 11.28, "magnetisation_T": 1.66, "site_moments_μB": {"Fe1": 2.57, "Fe2": 2.29, "Si": -0.11, "B": -0.1}, "spin_polarisation_at_fermi_level_percent": -38, "list_of_orders": [{"order": "parallel spins", "energy_meV_per_magnetic_atom": 0}, {"order": "spins opposed in none of the Fe1–Fe2 pairs at 2.50 Å, half of the Fe2–Fe2 pairs at 2.64 Å and none at 2.92 Å", "energy_meV_per_magnetic_atom": 37}, {"order": "spins opposed in half of the Fe1–Fe2 pairs at 2.50 Å, none of the Fe2–Fe2 pairs at 2.64 Å and none at 2.92 Å", "energy_meV_per_magnetic_atom": 121}, {"order": "spins opposed in all of the Fe1–Fe2 pairs at 2.50 Å, none of the Fe2–Fe2 pairs at 2.64 Å and none at 2.92 Å", "energy_meV_per_magnetic_atom": 283}]}, "measured": ["The measured magnetic order is ferromagnetic (quoted by ElMeligy et al., Journal of Alloys and Compounds, 2021).", "The measured net moment is 9.06 μB per formula unit, at 5 K, from the magnetisation in 5 T, on a polycrystal (McGuire and Parker, arXiv:1509.02544, 2015).", "A real order can be non-collinear, or repeat over a longer distance than any of the few arrangements that are calculated.", "A measured moment includes the orbital part, which a calculation without spin–orbit coupling leaves out.", "Measured: net moment 1.13 μB/atom (at 5 K, from the magnetisation in 5 T, on a polycrystal).", "Measured: saturation moment per atom 1.133 μB (tetragonal Cr5B3 type, ceramic, 5 K, SQUID magnetometry)."], "structure": {"cell": {"a": 5.549, "c": 10.262}, "sites": [["Fe", "4c", 0, 0, 0], ["Fe", "16l", 0.1683, 0.6683, 0.1381], ["Si", "4a", 0, 0, 0.25], ["B", "8h", 0.3825, 0.8825, 0]], "relaxed_in": "r²SCAN", "starting_structure": "a calculated one from the Materials Project"}, "ground_state": {"method": "r²SCAN", "program": "dft", "energy_above_hull_meV_per_atom": 0}, "notes_on_the_results": {"notes": ["By their coarse meshes of k-points, the list's energies can be several meV off.", "The polarisation is averaged over about 0.1 eV, and is negative since it favours the minority spin.", "This is the lowest state found from 20 collinear starts. The list's distances and energies, per Fe, are from rougher runs with fewer k-points, on the structure relaxed from parallel spins. With the two compared states relaxed and with the full k-points, the best other state lies 32 meV per Fe higher. The list leaves out further states, from +184 up."]}}